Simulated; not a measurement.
{"formula": "Cu3OF5", "space_group": "P1", "property": "magnetic moments under pressure", "method": {"name": "r²SCAN, from cells of slightly less and more volume with the shape and atoms relaxed, at 0 K", "program": "dft", "known_error": "In our tests of r²SCAN on three strongly magnetic metals, the net moment's fall with pressure was within 12% of the measured one in two of them, but three times too small in YFe₂, and in 29 crystals whose d ln m/d ln V was 1 or more, another meta-GGA found no magnetic order in half, and typically differed by a factor of two in the rest."}, "notes": ["The remaining notes are on the crystal's structure and ground state.", "Without a U, r²SCAN can turn an insulating oxide or halide with moments into a metal.", "r²SCAN can give a metal moments that are too large, or that the real one lacks, and can choose the wrong order."], "values": {"log_moment_slope_with_log_volume": 0.26, "hydrostatic_bulk_modulus_GPa": 93.8}, "structure": {"cell": {"a": 4.638, "b": 5.661, "c": 7.523, "alpha": 88.17, "beta": 91.19, "gamma": 93.14}, "sites": [["Cu", "1a", 0, 0, 0], ["Cu", "1a", -0.0026, 0.341, 0.6527], ["Cu", "1a", 0.5118, 0.8381, 0.6533], ["Cu", "1a", 0.5167, 0.5211, 0.9961], ["Cu", "1a", 0.512, 0.2092, 0.335], ["Cu", "1a", 0.9742, 0.6758, 0.3185], ["O", "1a", 0.8016, 0.7348, 0.0957], ["O", "1a", 0.82, 0.3889, 0.4303], ["F", "1a", 0.2008, 0.6826, 0.5414], ["F", "1a", 0.1936, 0.2904, 0.8924], ["F", "1a", 0.205, -0.0017, 0.2274], ["F", "1a", 0.3267, 0.778, 0.879], ["F", "1a", 0.3064, 0.1809, 0.5566], ["F", "1a", 0.2943, 0.5025, 0.216], ["F", "1a", 0.7037, 0.886, 0.4291], ["F", "1a", 0.711, 0.5002, 0.7717], ["F", "1a", 0.6806, 0.2452, 0.0988], ["F", "1a", 0.8167, 0.0051, 0.7688]], "relaxed_in": "r²SCAN", "starting_structure": "a calculated one from the Materials Project"}, "ground_state": {"method": "r²SCAN", "program": "dft", "energy_above_hull_meV_per_atom": 74, "magnetic_order": "ferrimagnetic"}, "notes_on_the_results": {"notes": ["With 2% less and more volume (steps of 0.02 in ln V), and the shape and atoms relaxed, in the same magnetic order, the pressure changes by +1.96 and −1.79 GPa, which is a bulk modulus of 93.8 GPa. Each 1% of volume changes a by 0.27%, b by 0.59% and c by 0.16%, and the angles too.", "The integral of the spin density's size, which is 0.37 μB per atom, changes by −0.54% when squeezed and by +0.51% when stretched, so d ln m/d ln V is 0.26. The net moment changes by −0.016 and +0.003 μB per formula unit."]}, "run_times": {"this_property": ["r²SCAN relaxation in a fixed cell, 11 runs (18 atoms, 480 k-points, spin-polarised): from 2.9 min (3 steps) to 6.3 min (7 steps) on 16 vCPUs (AMD EPYC), summing to 55 min."]}}